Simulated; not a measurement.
{"formula": "SiO2", "space_group": "P6_222", "property": "relaxed structure and formation energy", "method": {"name": "r²SCAN", "program": "dft", "known_error": "On oxides and halides in our tests, it missed measured formation enthalpies by 0.07 eV per atom and volumes by 1% on average. Its competing phases and elements may have used one too. Put on one zero, their energies agreed within 0.13 meV per atom in nine of ten, but about one magnetic run in fifty ended in another state."}, "notes": ["A learned potential took the relaxation's first steps, and DFT finished it. No distortion of lower symmetry was looked for, except any that an order of spins or orbitals brings, so the crystal may be unstable against one.", "The hull is built from a list of measured and predicted phases of these elements, in the same method. Most of those were relaxed by a learned potential and then loosely by DFT, which in a few left the potential's cell as it was.", "The formation energy is relative to diamond Si and O₂ molecules.", "A real form can lie above another if it is made at high pressure or temperature. DFT can also misrank two forms, as r²SCAN puts rutile above anatase, and hcp Co above bcc.", "The gap in r²SCAN is typically 20 to 30% too narrow, by our tests."], "structure": {"cell": {"a": 5.06, "c": 5.54}, "sites": [["Si", "3c", 0.5, 0, 0], ["O", "6j", 0.2083, 0.4166, 0.5]], "relaxed_in": "r²SCAN", "before_relaxation": {"source": "a measured one from the Crystallography Open Database", "space_group": "P6_222", "cell": {"a": 4.997, "c": 5.457}, "sites": [["Si", "3c", 0.5, 0, 0], ["O", "6j", 0.2074, 0.4148, 0.5]]}}, "values": {"formation_energy_eV_per_atom": -3.011, "energy_above_hull_meV_per_atom": 10, "cohesive_energy_eV_per_atom": 6.46, "band_gap_eV": 6.29, "gap_is_direct": false, "least_direct_gap_eV": 6.49, "density_g_per_cm3": 2.44, "volume_Å3_per_atom": 13.65, "magnetic_order": "none", "dimensions_of_bonding": 3, "is_polar": false, "nearest_neighbours_Å": {"Si–O": 1.61}, "neighbours": {"Si": "4 O at 1.61 Å [SiO₄ tetrahedron]", "O": "2 Si at 1.61 Å (154° apart)"}, "shortest_distances_of_other_pairs_Å": {"Si–Si": 3.13}, "lowest_mixture_of_other_formulas": [{"formula": "Si6O13", "space_group": "C2/m", "share_of_atoms": 0.745, "formation_energy_eV_per_atom": -2.693, "structure_is_from": "the Materials Project"}, {"formula": "Si5O8", "space_group": "P1", "share_of_atoms": 0.255, "formation_energy_eV_per_atom": -2.453, "structure_is_from": "the Materials Project"}], "energy_above_that_mixture_meV_per_atom": -379}, "measured": ["Measured at 920 K: a = 4.997 Å and c = 5.457 Å (Kihara, European Journal of Mineralogy, 1990; COD 9005030). That crystal was hot, and may have another form when cold. The relaxed one has no thermal expansion. The relaxed volume is 4.1% larger. In the measured cell, the relaxed fractional coordinates put every atom within 0.01 Å of its measured place.", "Measured on SiO2 (amorphous, fused silica): band gap 8.9 eV.", "Measured on SiO2 (phase not stated): band gap 9.0 eV (300 K).", "Measured on SiO2 (hexagonal, P3121): band gap 8.9 eV (direct).", "Measured: cohesive energy 1859 kJ/mol (β-quartz, 873 K, enthalpy of atomisation from thermochemical data).", "Measured: density 2.53 g/cm³ (β-quartz, high-temperature form).", "Measured: density 2533 kg/m³, or 2.533 g/cm³ (β-quartz, high-temperature phase).", "Measured: density 2.533 g/cm³ (β-quartz).", "Measured on SiO2 (phase not stated): formation enthalpy -217.7 kcal/mol (298 K, crystalline).", "Measured on SiO2 (low quartz (α), P3121): formation enthalpy -910.7 kJ/mol (298 K).", "Measured on SiO2 (alpha quartz, P3121): formation enthalpy -910.7 kJ/mol, or -3.146 eV/atom (single crystal, 298.15 K).", "Measured on SiO2 (P42/mnm): optical gap 8.75 eV (single crystal, 290 K, optical absorption threshold).", "Measured: volume 13.23 Å³/atom (diffraction)."], "notes_on_the_results": {"notes": ["Through its 4 O, Si shares corners with 4 Si (Si–O–Si 154°).", "The crystal lies 10 meV per atom above another structure of this formula, a measured one (COD 9005017) in space group P3_221. That structure has a formation energy of −3.021 eV per atom and 12.6 Å³ per atom, and is listed with 9 atoms in its primitive cell. On its own mesh of k-points, that structure's gap is 6.6 eV in r²SCAN.", "No moments survive from a start with parallel spins.", "The band gap is indirect, from a point near k = (0, 0, 0.43) to Γ. The least direct gap lies at Γ. Here k is in the reciprocal axes of the conventional cell."]}, "run_times": {"relaxation_and_ground_state": ["The learned potential PET-MAD, first guess at the structure, which DFT may not use (9 atoms): 14 s on 4 vCPUs (AMD EPYC).", "r²SCAN single point, 2 runs (9 atoms): 6 s (448 k-points) and 13 s (100 k-points, spin-polarised) on 4 vCPUs (Intel Xeon).", "r²SCAN relaxation (9 atoms, 100 k-points, 4 steps): 8 s on 4 vCPUs (Intel Xeon 6975P-C).", "r²SCAN single point with band energies, 2 runs (9 atoms, 100 k-points): 4 s (bands at 14 k-points) and 13 s (bands at 59 k-points) on 4 vCPUs (Intel Xeon).", "Together these used 3.9 vCPU-minutes."]}}